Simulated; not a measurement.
{"step": "Si3H8* → SiH3SiH2* + SiH3*", "covered_by": "N(CH3)2*, 5 in the cell, or 3.7 a nm²", "face": "Mo₃Si(110)", "about": "Part of a network of reactions for the thermal atomic layer deposition of Mo3Si on itself. The slab was cut from the crystal at rev-vdW-DF2's lattice (a = 4.891 Å), and is 6.7 Å thick, with its lowest 44% of atoms held and Si outermost. In rev-vdW-DF2 it had the lowest surface energy of 15 endings of 5 low-index faces that aren't polar, each in its smallest cell, at chemical potentials midway between those of the film's equilibria with its two neighbouring solids. In rev-vdW-DF2's tests of this slab with Cl, CO and an adatom, a finer k-mesh than the energies' moved an energy of adsorption by up to 0.008 eV (0.5%), a wider cell (where the site was the same) by 0.005 eV (0.3%), and more held layers by 0.05 eV (3.1%), where the percentages are of those energies' mean size.", "method": "Plane-wave PAW DFT in our DFT code. rev-vdW-DF2 made the structures and vibrations, from starts that learned potentials proposed, and r²SCAN+rVV10, optB88-vdW and RPBE are single points on those structures. optB88-vdW is close kin to rev-vdW-DF2, so their agreement shows little. RPBE has no dispersion, so it binds large fragments too weakly, to the slab and to each other. A star marks what is adsorbed. Energies are electronic, with no zero-point energy unless they say so. PET-MAD ran with D3 dispersion. The slab is Mo48Si24, with its lowest 32 atoms held, in a cell of 1.35 nm² by 25 Å, with a dipole correction. Its k-mesh is 2×2 shifted for structures and 3×3 shifted for energies, which are extrapolated from a Gaussian smearing of 0.2 eV. Each energy had a search for lower electronic states. rev-vdW-DF2's also tested for a magnet, and the other methods have spin only where it found one. In a bond or a structure the slab's atoms are marked (s) and the layer's (l), and z is from the slab's highest atom under the layer alone. Atoms count as bonded within 1.22 times the sum of their covalent radii plus 0.1 Å, and hollows of different stacking aren't told apart. Wavenumbers are with the slab held still, so by the reduced mass the stretch of a bond to one of its atoms is too low, by up to about half where that atom is much the lighter. The layer is held still too, so the stretch of a heavy atom's bond to one of its light atoms can be several times too low. The layer's copies are spectators, and whatever the equation names is added to them. Every structure has that same count, which stay whole on the slab but are arranged anew, and its energy is taken against the layer alone, as its own search arranged it, which needn't be the lowest way. What is added can squeeze the spectators into the rest of a small cell, which can cost more than on a wide face at this coverage. Only a metal atom that is added, bare or in a complex, may bond to spectators, and not if one of its ligands is their like. Any other bond to one counts as another species, and so as another step. Whether such a layer would form, or last at a process's temperature, isn't tested here. Each reactant and product is at its lowest found, in a cell of its own with the whole layer. But Si3H8* was sought by landing the free molecule, so a lower form may lie behind a barrier. A path may pass through such a form, and the values still count from the given one.", "the_layer_alone_in_rev-vdW-DF2": {"copies_by_their_bonds": {"N to 1 Mo and 1 Si": 3, "N to 1 Si": 2}}, "search": "The learned potential PET-MAD began 18 scans and 40 guesses with the bonds half made, tried tops in 80 further arrangements of the spectators, and refined the lowest. DFT tried 3 of its lowest paths, and a lower one may exist. Moves between sites, of the spectators too, are taken to be faster than the step.", "known_errors": ["Against 15 barriers of small molecules on Ru, Rh, Ir and NiAl, derived from measurements (three are those of functionals that match molecular beams, one of them RPBE), the mean absolute error was 0.41 eV (46% of the mean size) in rev-vdW-DF2, 0.50 (55%) in r²SCAN+rVV10, 0.35 (39%) in optB88-vdW and 0.16 (18%) in RPBE. On average rev-vdW-DF2 put the 7 from the gas 0.56 eV (77%) too low, the 5 splittings on the surface 0.29 eV (31%) too low and the 3 recombinations 0.28 eV (22%) too high. In rev-vdW-DF2, 29 differences between them of over 0.2 eV (0.87 on average) were 58% off, and 86% had the right sign. So rev-vdW-DF2 missed our pass mark (0.2 eV and 25%, with differences under 50% off and 85% right in sign). RPBE met it. Trends between faces are barely tested. No measured case had a halogen, a precursor or a large ligand, or was on Mo or a silicide.", "That check is of clean faces. Among spectators only two values were checked, water's binding among O on Ru and CO's barrier to burning among O on Rh (with 0.44 of a layer, against the measured 0.5), and the mean absolute error was 0.18 eV (20% of the mean size) in rev-vdW-DF2, 0.33 (37%) in r²SCAN+rVV10, 0.18 (21%) in optB88-vdW and 0.27 (30%) in RPBE. These are too few for a pass.", "A lower arrangement may exist. A fragment that is no step's reactant has seldom had such a start.", "Of 161 random states and tops on covered faces, a search twice as long from another seed found one lower by over 0.1 eV for 29 (18%), by 1.12 eV at most, and only a higher one for 25. It found one for 1 of the 2 that had none.", "In 14 random cases with no spin in the narrower cells, VASP's r²SCAN+rVV10 gave the saddles' heights over their two ends within 0.008 eV of this program's on average (1.0% of their mean size), and 0.04 eV at worst."], "outcome": "The top is a saddle that was converged on DFT's forces, with a negative curvature along its mode. DFT relaxations from its two sides gave the structures before and after it. Those could stop at 0.05 eV/Å, so either may be a shelf and no true minimum.", "top_above_the_reactants_eV": {"covered": {"rev-vdW-DF2": 0.31, "r²SCAN+rVV10": 0.34, "optB88-vdW": 0.26, "RPBE": 0.38, "range": "0.12 eV, 37% of their mean size (0.08 eV without RPBE)"}, "clean": {"rev-vdW-DF2": 0.46, "r²SCAN+rVV10": 0.47, "optB88-vdW": 0.43, "RPBE": 0.39}}, "top_above_the_free_molecule_eV": {"covered": {"rev-vdW-DF2": -1.21, "r²SCAN+rVV10": -1.42, "optB88-vdW": -1.23, "RPBE": 0.22, "range": "1.64 eV, 161% of their mean size (0.21 eV without RPBE)", "signs": "differ, but only by RPBE's"}, "clean": {"rev-vdW-DF2": -1.7, "r²SCAN+rVV10": -1.78, "optB88-vdW": -1.52, "RPBE": -0.56}}, "top_above_the_products_eV": {"covered": {"rev-vdW-DF2": 1.07, "r²SCAN+rVV10": 1.24, "optB88-vdW": 0.9, "RPBE": 0.77, "range": "0.47 eV, 47% of their mean size (0.34 eV without RPBE)"}, "clean": {"rev-vdW-DF2": 1.57, "r²SCAN+rVV10": 1.79, "optB88-vdW": 1.32, "RPBE": 1.4}}, "reaction_energy_eV": {"clean": {"rev-vdW-DF2": -1.11, "r²SCAN+rVV10": -1.31, "optB88-vdW": -0.89, "RPBE": -1.0}}, "rise_of_the_top_from_the_clean_face_eV": {"rev-vdW-DF2": 0.49, "r²SCAN+rVV10": 0.36, "optB88-vdW": 0.29, "RPBE": 0.77, "range": "0.48 eV, 101% of their mean size (0.20 eV without RPBE)", "signs": "agree"}, "entrance": "PET-MAD pressed the molecule through the layer onto the slab and lifted it off in several ways, and DFT relaxed only the highest point of the lowest one or two, with the height of its centre held and springs that keep its bonds from stretching far, which can raise it. A point whose layer then moved by over 0.8 Å is passed over, so the easiest way in may be lower. It lay 2.5 Å from the slab, and at -0.05 eV against the free molecule in rev-vdW-DF2. So no clear barrier over the gas was seen, but the potential may hide one further in. The layer moved by up to 0.7 Å in that relaxation, so a point further in may lie higher.", "rates": {"about": "By transition-state theory, at kT/h over the highest in free energy of the top and the two sides, with no tunnelling, diffusion or count of equivalent paths. Where two fragments meet, a constant is per site, and is to be multiplied by both coverages. The adsorbate's atoms vibrate harmonically on a rigid slab, with imaginary modes and those under 50 cm⁻¹ raised to that, which understates the entropy of what is loosely bound. They leave out the layer's own vibrations and the entropy of its arrangements.", "°C": [200, 300, 400], "forward": {"rev-vdW-DF2_zero_point_change_to_the_top_eV": 0.0, "rev-vdW-DF2_prefactor_over_the_top_at_300_°C_per_s": "3.3e+12", "log10_rate_constant_per_s": {"rev-vdW-DF2": [9.2, 9.8, 10.2], "r²SCAN+rVV10": [8.8, 9.5, 10.0], "optB88-vdW": [9.8, 10.3, 10.6], "RPBE": [8.5, 9.2, 9.7], "range": [1.3, 1.1, 0.9], "range_without_RPBE": [1.0, 0.8, 0.6]}}, "backward": {"rev-vdW-DF2_zero_point_change_to_the_top_eV": 0.01, "rev-vdW-DF2_prefactor_over_the_top_at_300_°C_per_s": "2.9e+13", "log10_rate_constant_per_s": {"rev-vdW-DF2": [1.9, 3.9, 5.4], "r²SCAN+rVV10": [0.1, 2.5, 4.1], "optB88-vdW": [3.7, 5.4, 6.7], "RPBE": [5.1, 6.6, 7.7], "range": [5.0, 4.1, 3.6], "range_without_RPBE": [3.6, 2.9, 2.6]}}, "from_the_gas": {"about": "Of an ideal gas that is trapped at every collision, and then either leaves or takes this step, on 15 sites a nm². It assumes a free way to where the path begins, which may be a ready hole in the layer, so the real chance may be orders of magnitude lower.", "collisions_per_site_and_s_at_10_Pa": [8400.0, 7600.0, 7000.0], "log10_chance_per_collision_if_the_way_in_is_free": {"rev-vdW-DF2": [0.0, 0.0, 0.0], "r²SCAN+rVV10": [0.0, 0.0, 0.0], "optB88-vdW": [0.0, 0.0, 0.0], "RPBE": [-9.8, -9.3, -8.9], "range": [9.8, 9.3, 8.9], "range_without_RPBE": [0.0, 0.0, 0.0]}}}, "in_rev-vdW-DF2": {"apart": {"Si3H8*": "Si to 2 Mo and 2 Si; H to 1 Mo (×2); Si to 2 Mo and 1 Si", "SiH3SiH2*": "Si to 2 Mo and 1 Si; H to 1 Mo (×2); Si to 2 Mo and 2 Si", "SiH3*": "Si to 2 Mo and 2 Si; H to 1 Mo"}, "along_the_path": {"before": {"eV_against_the_top_on_the_structures_mesh": -0.31, "parting_Si1–Si5_Å": 2.87, "bonded": "Si to 2 Mo and 2 Si; H to 1 Mo (×2); Si to 2 Mo and 1 Si"}, "top": {"eV_against_the_top_on_the_structures_mesh": 0.0, "parting_Si1–Si5_Å": 3.4, "bonded": "Si to 2 Mo and 2 Si; H to 1 Mo (×2); Si to 2 Mo and 1 Si"}, "after": {"eV_against_the_top_on_the_structures_mesh": -0.54, "parting_Si1–Si5_Å": 4.29, "bonded": "Si to 2 Mo and 2 Si; H to 1 Mo (×3); Si to 2 Mo and 1 Si"}}, "at_the_top": {"bonds_to_the_slab_Å": {"Si1–Mo(s)": [2.53, 2.69], "Si1–Si(s)": [2.72, 2.77], "H4–Mo(s)": [1.83], "Si5–Si(s)": [2.37], "Si5–Mo(s)": [2.75, 3.2], "H7–Mo(s)": [1.89]}, "own_bonds_Å": {"Si1–H2": 1.52, "Si1–H3": 1.52, "Si1–H4": 1.66, "Si5–H6": 1.51, "Si5–H7": 1.61, "Si5–Si8": 2.38, "Si8–H9": 1.5, "Si8–H10": 1.49, "Si8–H11": 1.5}, "bader_charge_e": -0.52, "bader_charges_e": {"Si1": 1.51, "Si5": 1.01, "Si8": 1.97}, "work_function_eV": {"the_layer_alone": 3.42, "with_it": 3.96}, "wavenumbers_cm-1": "33i 67 118 155 162 210 220 235 300 416 438 480 500 518 585 648 670 739 762 846 885 921 939 1291 1350 1518 1524 1971 2002 2038 2109 2129 2155", "to_the_nearest_spectators_Å": ["H4–H(l) 2.09", "H6–H(l) 2.21", "H7–H(l) 2.29"], "structure_Å": "Si1 0.00 0.00 1.47; H2 0.02 1.21 2.39; H3 0.19 -1.14 2.45; H4 1.62 0.00 1.12; Si5 -2.97 1.63 1.66; H6 -4.30 2.08 2.23; H7 -2.41 3.08 1.24; Si8 -2.08 1.17 3.81; H9 -1.21 2.29 4.30; H10 -1.39 -0.14 4.01; H11 -3.31 1.16 4.67; Mo(s) -1.47 -0.06 -0.59; Mo(s) 1.59 0.15 -0.70; Si(s) 0.08 -2.10 -0.26; Si(s) 0.04 2.17 -0.26; Mo(s) -2.36 2.98 -0.65; Si(s) -3.99 0.72 -0.27; H(l) 2.83 1.63 1.66; H(l) -5.33 4.03 2.31; H(l) -0.36 4.03 1.61"}}, "doubts": ["Some of these results are doubtful; see the notes after them."], "notes_on_the_results": {"doubts": ["On PET-MAD 9 of 48 starts of Si3H8* on the clean face broke up, so it may split as it lands. Its state is only the lowest that stayed whole."]}, "run_times": ["a search for a fragment's layers with the learned potential PET-MAD (162 atoms): 3,865 s on 16 vCPUs (AMD EPYC).", "anneals by molecular dynamics, and relaxations with a learned potential, and not DFT (117 atoms): 123 s on one shared H100.", "relaxations with a learned potential, and not DFT (117 atoms): 2 s on one shared H100.", "rev-vdW-DF2 relaxation of a slab in our DFT code, 5 runs (117 atoms): 130 to 322 s each on 16 vCPUs (AMD EPYC, Intel Xeon).", "rev-vdW-DF2 single point on a slab in our DFT code, with a search for lower electronic states, 3 runs (117 to 128 atoms): 30 to 524 s each on 16 vCPUs (AMD EPYC, Intel Xeon).", "a search for a fragment's poses with the learned potential PET-MAD (83 atoms): 602 s on 16 vCPUs (AMD EPYC).", "a search for a step's saddles with the learned potential PET-MAD, 2 runs (83 to 128 atoms): 1,119 to 3,676 s each on 16 vCPUs (AMD EPYC, Intel Xeon).", "a search for a fragment's poses among spectators with the learned potential PET-MAD (128 atoms): 1,555 s on 16 vCPUs (Intel Xeon).", "rev-vdW-DF2 search for a saddle and its ends in our DFT code, with the learned potential PET-MAD choosing the steps (128 atoms): 1,259 s on 16 vCPUs (AMD EPYC).", "r²SCAN+rVV10 single point on a slab in our DFT code, with a search for lower electronic states, 2 runs (117 to 128 atoms): 160 to 198 s each on 16 vCPUs (AMD EPYC).", "optB88-vdW single point on a slab in our DFT code, with a search for lower electronic states, 2 runs (117 to 128 atoms): 63 to 75 s each on 16 vCPUs (AMD EPYC).", "RPBE single point on a slab in our DFT code, with a search for lower electronic states, 2 runs (117 to 128 atoms): 55 to 63 s each on 16 vCPUs (AMD EPYC).", "rev-vdW-DF2 force constants of an adsorbate by finite differences in our DFT code, 2 runs (128 atoms): 432 to 777 s each on 16 vCPUs (AMD EPYC, Intel Xeon)."]}